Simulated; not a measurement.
{"formula": "KBrF6", "space_group": "R-3m", "property": "band gap", "method": {"name": "HSE06, without phonons or spin–orbit coupling, but for the values that name the coupling", "program": "dft", "known_error": "In our tests on ten ionic halides to which it gave 4 to 6 eV, HSE06 was 1.1 to 2.6 eV narrower than the measured band gap."}, "notes": ["HSE06's band edges were sought on its k-mesh, at points where the ground state's bands lie at or near their edges, and where its own levels pointed to a narrower gap. So a place that symmetry doesn't fix is usually taken from those bands, and is only rough.", "The change that spin–orbit coupling makes to the gap is from HSE06 made self-consistent with it.", "Coordinates of k are in the reciprocal axes of the conventional cell."], "values": {"band_gap_eV": 5.01, "gap_type": "indirect, but nearly direct", "valence_top_at": "near k = (0.02, 0, 0.85)", "conduction_bottom_at": "zone-boundary point k = (0.5, 0.5, 0)", "least_direct_gap_eV": 5.04, "least_direct_gap_at": "near k = (0, 0.08, 0.79)", "band_gap_with_spin_orbit_eV": 4.79, "conduction_bottom_with_spin_orbit_at": "near k = (0, 0.01, 0.72)", "least_direct_gap_with_spin_orbit_eV": 4.81}, "structure": {"cell": {"a": 7.581, "c": 7.284}, "sites": [["K", "3a", 0, 0, 0], ["Br", "3b", 0, 0, 0.5], ["F", "18h", 0.1149, 0.8851, 0.6538]], "relaxed_in": "r²SCAN", "starting_structure": "a calculated one from the Materials Cloud three-dimensional crystals database, as copied in the data set Massive Atomic Diversity"}, "ground_state": {"method": "r²SCAN", "program": "dft", "energy_above_hull_meV_per_atom": 0, "band_gap_eV": 4.09, "magnetic_order": "none"}, "run_times": {"this_property": ["HSE06 single point with band energies (8 atoms, 54 k-points, bands at 4 k-points): 8 s on 16 vCPUs (AMD EPYC).", "r²SCAN+SOC single point with band energies (8 atoms, 54 k-points, with a search for the band edges over many further k-points): 6 s on 16 vCPUs (AMD EPYC).", "HSE06+SOC single point with band energies (8 atoms, 54 k-points, bands at 4 k-points): 53 s on 16 vCPUs (AMD EPYC).", "Together these used 18 vCPU-minutes."]}}